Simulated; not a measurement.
{"formula": "I", "space_group": "Cmce", "property": "a calculation that gave no result", "of": "the electronic and static permittivities, Born charges and optical vibrations at Γ", "method": {"name": "the dielectric response, starting from the crystal as relaxed in r²SCAN0", "program": "our DFT code", "in_general": "Perturbation theory gives the electronic permittivity and Born charges, without dispersion corrections. Where it can't take the ground state's functional, the crystal is relaxed in another. Harmonic vibrations give the ions' part. Against measurements, r²SCAN's electronic permittivity was typically 5% off (HSE06's 2%), at worst 31% high or 66% low, and the top frequency 3%. Across 120 crystals, r²SCAN's static permittivity was typically 4% off below 20, and 21% above. Our DFT code gives the electrons' response and force constants. A repeat uses VASP. Our own scripts take slopes where VASP gives only forces or Berry phases, impose symmetry and sum rules, find the modes, and apply Gonze and Lee's formulas."}, "notes": ["Its times may leave out other runs that it had begun."], "structure": {"cell": {"a": 7.624, "b": 4.72, "c": 9.949}, "sites": [["I", "8f", 0, 0.147, 0.1167]], "relaxed_in": "r²SCAN0", "starting_structure": "a measured one from the Crystallography Open Database"}, "notes_on_the_results": {"notes": ["It was stopped before it finished."]}, "run_times": {"this_calculation": ["Our DFT code, r²SCAN0 DFPT Γ-point phonons with their ground state (4 atoms, 144 k-points): 3.4 h on 16 vCPUs (AMD EPYC).", "Our DFT code, r²SCAN0 single point (4 atoms, 75 k-points): 34 s on 16 vCPUs (AMD EPYC).", "Our DFT code, r²SCAN0 DFPT permittivity and Born charges with their ground state (4 atoms, 75 k-points): 9.3 min on 16 vCPUs (AMD EPYC).", "Our DFT code, r²SCAN0 DFPT permittivity and Born charges with their ground state, unfinished (4 atoms, 256 k-points): 5.0 h on 16 vCPUs (AMD EPYC).", "Together these used 137 vCPU-hours."]}}